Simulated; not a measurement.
{"formula": "CrBr3", "space_group": "R-3", "property": "the electronic and static permittivities, Born charges and optical vibrations at Γ", "method": {"name": "the dielectric response, starting from the crystal as relaxed in r²SCAN+D3", "program": "our DFT code", "run_in": "r²SCAN+D3, with HSE06's ε∞", "as_run": ["Our DFT code calculated the vibrations at Γ and the Born charges in r²SCAN+D3, from the forces and the Berry phases with atoms moved, for the relaxed crystal, in its magnetic order. Perturbation theory here doesn't take that functional with spin, so the electronic permittivity is HSE06's, on the same structure. In our tests HSE06's electronic permittivity was 5% below the measured one in MnO, and 7 to 25% below PBEsol+U's in four oxides."], "by_quantity": ["birefringence: HSE06, on the structure from r²SCAN+D3, of the electrons alone, at long wavelengths; in size", "electronic permittivity: HSE06, on the structure from r²SCAN+D3", "refractive index: HSE06, on the structure from r²SCAN+D3, of the electrons alone, at long wavelengths"], "in_general": "Perturbation theory gives the electronic permittivity and, except in most magnets, the Born charges. Where it can't take the ground state's functional, another stands in. Harmonic vibrations give the ions' part. Against measurements, r²SCAN's electronic permittivity was typically 5% off (HSE06's 2%), at worst 31% high or 66% low, and the top frequency 3%. Across 120 crystals, r²SCAN's static permittivity was typically 4% off below 20, and 21% above. Our DFT code gives the electrons' response and force constants. A repeat uses VASP. Our own scripts take slopes where runs give only forces or Berry phases, impose symmetry and sum rules, find the modes, and apply Gonze and Lee's formulas.", "caveats": ["It is sometimes given in P3, a subgroup of this structure's R-3."]}, "notes": ["Our DFT code calculated the vibrations at Γ and the Born charges in r²SCAN+D3, from the forces and the Berry phases with atoms moved, for the relaxed crystal, in its magnetic order. Perturbation theory here doesn't take that functional with spin, so the electronic permittivity is HSE06's, on the same structure. In our tests HSE06's electronic permittivity was 5% below the measured one in MnO, and 7 to 25% below PBEsol+U's in four oxides."], "caution": "Some of these results are doubtful; see the notes after them.", "structure": {"cell": {"a": 6.331, "c": 18.368}, "sites": [["Cr", "6c", 0, 0, 0.1664], ["Br", "18f", -0.0191, 0.3151, 0.0887]], "relaxed_in": "r²SCAN+D3", "starting_structure": "a measured one from the Crystallography Open Database"}, "values": {"electronic_permittivity": "4.45 (in HSE06, on the structure from r²SCAN+D3)", "static_permittivity": 5.6, "refractive_index": "2.109 (in HSE06, on the structure from r²SCAN+D3)", "birefringence": "0.269 (in HSE06, on the structure from r²SCAN+D3)", "lowest_optical_vibration_at_Γ_in_cm⁻¹": "74 (in r²SCAN+D3)", "highest_vibration_at_Γ_without_the_longitudinal_shift_in_cm⁻¹": "305 (in r²SCAN+D3)", "highest_vibration_at_Γ_with_the_longitudinal_shift_in_cm⁻¹": 314}, "notes_on_the_results": {"notes": ["Electronic permittivity ε∞, with the ions held: 4.82 in the plane of a and b and 3.71 along c, with a mean of 4.45. Well below the gap and above the vibrations, the mean gives a refractive index of 2.109, and the birefringence is 0.269, with the lower index for a field along c.", "Born charges in e, as means over directions: Cr +2.41 (principal values +1.34, +2.94 and +2.94), Br −0.80 (principal values −1.56, −0.76 and −0.10).", "Static permittivity, with the ions free and the cell held: 6.47 in the plane of a and b and 3.96 along c, with a mean of 5.63. Of the 1.18 that the ions add to the mean, 1.01 comes from the vibration at 253 cm⁻¹ (kinetic energy 78% Cr and 22% Br). The polar vibrations' mean frequency, weighted by what each adds and taken over inverse squares, is 242 cm⁻¹. That leaves out those under 157 cm⁻¹, which together add only 0.01.", "Optical vibrations at Γ, without the longitudinal shift, in cm⁻¹: 74 (×2), 85*, 107, 114* (×2), 121, 143 (×2), 149 (×2), 157* (×2), 182*, 182, 235, 253* (×2), 276 (×2), 305*. Those marked * are infrared-active. The lowest one's kinetic energy is 100% Br, and the highest one's 79% Cr and 21% Br. With the field that a long polar wave brings, the highest frequency in any direction is 314 cm⁻¹.", "For comparison, the crystal was relaxed again and calculated wholly in PBEsol, with a U of 2.8 eV on Cr, without dispersion forces. Its volume there is 4.0% larger. That gives a mean electronic permittivity of 5.03 and a static one of 5.86, with the lowest vibration at 65 cm⁻¹."], "on_the_method": {"caveats": ["D3's coefficients change steeply with this crystal's size, which may have given it a false cell, energy, modulus or magnetic order."]}}, "run_times": {"this_calculation": ["Our DFT code, r²SCAN+D3 finite-difference Γ-point phonons with their ground state (8 atoms, 81 k-points, spin-polarised): 48 s on 16 vCPUs (AMD EPYC).", "Our DFT code, r²SCAN+D3 single point with Berry-phase polarisation (8 atoms, 5×5×5 k-mesh, spin-polarised): 29 s on 4 vCPUs (AMD EPYC).", "Our DFT code, r²SCAN+D3 single point with Berry-phase polarisation, 8 runs (8 atoms, 5×5×5 k-mesh, spin-polarised): 17 to 71 s each on 16 vCPUs, summing to 4.6 min.", "Our DFT code, HSE06 single point (8 atoms, 25 k-points, spin-polarised): 8 s on 16 vCPUs (AMD EPYC).", "Our DFT code, HSE06 DFPT permittivity and Born charges with their ground state (8 atoms, 25 k-points, 72-point k-mesh for the field's response in a reduced basis, 600-point k-mesh for the sum of the electric susceptibility, 2×2×2 k-mesh for the exact exchange in that response, spin-polarised): 53 min on 32 vCPUs (Intel Xeon).", "Our DFT code, PBEsol+U single point (8 atoms, 4×4×4 k-mesh, spin-polarised): 7 s on 4 vCPUs (AMD EPYC).", "Our DFT code, PBEsol+U relaxation (8 atoms, 4×4×4 k-mesh, spin-polarised, 7 steps): 15 s on 4 vCPUs (AMD EPYC).", "Our DFT code, PBEsol+U relaxation (8 atoms, 196 k-points, spin-polarised, 2 steps): 5 s on 16 vCPUs (AMD EPYC).", "Our DFT code, PBEsol+U single point with band energies (8 atoms, 196 k-points, bands at 66 k-points, spin-polarised): 7 s on 16 vCPUs (AMD EPYC).", "Our DFT code, PBEsol+U single point with band energies, 2 runs (8 atoms, 196 k-points, spin-polarised): 13 s (bands at 45 k-points) and 14 s (bands at 43 k-points) on 4 vCPUs (AMD EPYC).", "Our DFT code, PBEsol+U DFPT Γ-point phonons, permittivity and Born charges with their ground state (8 atoms, 81 k-points, 200-point k-mesh for the field's response in a reduced basis, 600-point k-mesh for the sum of the electric susceptibility, spin-polarised): 91 s on 16 vCPUs (AMD EPYC).", "Together these used 30 vCPU-hours."]}}